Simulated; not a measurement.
{"formula": "C5H4Cl2Cu3N3", "space_group": "P2_1/m", "property": "Bader charges", "method": {"name": "r²SCAN+rVV10, with Bader's analysis of the density", "program": "our DFT code", "known_error": "In our tests on over 100 crystals, our DFT code's and VASP's mean charges of an element differed by 0.01 e in the median, and by about 0.3 e at most, in perchlorates, where our DFT code's match a calculation with all the electrons."}, "notes": ["Sites are numbered by element in the order of the structure's list, and are given only where an element's atoms differ by 0.05 e or more.", "A Bader charge is not an oxidation state: in a salt it's usually smaller, and in an alloy it also counts how the atoms share the space.", "Our own script averages the atoms' charges, and gives any maximum of the density on a bond between two like atoms of a non-metal or metalloid to those atoms.", "The remaining notes are on the crystal's structure and ground state.", "r²SCAN binds monovalent Cu in halides too weakly against divalent Cu and the metal, by 0.3 to 0.5 eV for each Cu atom in our tests against measurement. So it makes the real CuCl, CuBr and CuI unstable, and halides with less Cu too stable.", "r²SCAN+rVV10 puts Cu's and Ag's filled d levels too high, so such a compound's gap is typically 0.6 to 1.1 eV too narrow, and can close."], "caution": "The crystal's structure or ground state is in some doubt; see the notes after the results.", "structure": {"cell": {"a": 3.521, "b": 16.795, "c": 6.963, "beta": 90.99}, "sites": [["Cu", "2e", 0.108, 0.25, 0.372], ["Cu", "4f", 0.4373, 0.1767, 0.758], ["C", "2e", 0.3449, 0.25, 0.9609], ["C", "4f", 0.3812, 0.0024, 0.8171], ["C", "4f", 0.4187, 0.5693, 0.9138], ["N", "2e", 0.2825, 0.25, 0.1271], ["N", "4f", 0.4615, 0.072, 0.9027], ["H", "4f", 0.2836, 0.0042, 0.6686], ["H", "4f", 0.355, 0.6254, 0.8435], ["Cl", "4f", 0.0923, 0.6422, 0.4621]], "relaxed_in": "r²SCAN+rVV10", "starting_structure": "a measured one from the Crystallography Open Database"}, "values": {"mean_charges_e": {"Cu": 0.67, "C": 0.56, "N": -1.34, "H": 0.13, "Cl": -0.65}, "charges_of_unlike_sites_e": {"C1": 0.66, "C2": 0.53, "C3": 0.54, "N1": -1.43, "N2": -1.3}, "mean_basin_volumes_Å3": {"Cu": 13.4, "C": 9.7, "N": 14.0, "H": 5.7, "Cl": 26.2}}, "ground_state": {"method": "r²SCAN+rVV10", "program": "our DFT code", "energy_above_hull_meV_per_atom": 220, "magnetic_order": "none"}, "notes_on_the_results": {"notes": ["The remaining notes are on the crystal's structure and ground state.", "Its volume ends 5% smaller than in the measured structure from which it began."]}, "run_times": {"this_property": ["Our DFT code, r²SCAN+rVV10 single point with Bader charges (34 atoms, 108 k-points): 32 s on 16 vCPUs (AMD EPYC)."]}}